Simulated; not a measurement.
{"material": "amorphous SiO₂/largely crystalline HfO₂ with an oxide layer of 50% Yb and 50% Zr, at 3.6×10¹⁴ cations/cm²", "family": "thinner and thicker dipole layers between amorphous silica and largely crystalline hafnia", "design": {"dopant": "Zr", "codopant": "Yb", "share": 50, "cations": 4}, "added_cations_1e14_per_cm2": {"Yb": 1.81, "Zr": 1.81}, "method": "Learned potentials made this structure. NEP89 quenched the two films, and PET-MAD relaxed them, and then, with every mass set to 25 u, melted the middle of the stack at 5000 K, held it at 3200 K for 4.5 ps, cooled it to 1400 K in 9 ps and then to 100 K, and relaxed it. r²SCAN in VASP at 420 eV (PAW, Γ point, dipole correction) then relaxed it for up to 12 steps, towards 0.12 eV/Å. Atoms tagged 0 stayed where the potentials put them, and those tagged 2 moved as one body. A threshold shift is the vacuum step of a blank, which is the same stack with a layer of HfO₂, less this stack's. The learned potential is poor for open 4f shells, so it melted Lu in place of Yb, and only the DFT relaxation tells the two apart. There Yb is trivalent, with its 4f electrons held in the core, so their levels are left out of the gap. Our DFT code has no PAW file of Eu, Gd or Yb with 4f in the core, so VASP calculated these cells. The undoped ones are our DFT code's. The blank's layer has as many cations as this one. What HSE06 adds to the blank is taken from a blank with eight. No cell was tested for whether bonds still join the silica to the hafnia.", "check_against_measurements": "At this dose the method failed its check. With La, Al and Y, mean shifts from the blank were 0.165 V off, where predicting no shift gives 0.166, though the three came out in the measured order. From the stack with no layer, which wasn't the check's zero, they were 0.05 V off. The measured values were interpolated or scaled from other doses, and the other elements and quantities are unchecked at this one. No measured shift was compared for Yb. No measured shift was compared for Zr.", "limits": "There is no silicon channel, gate metal or fixed charge, and the layer was put at the interface by hand. The potentials have no explicit long-range electrostatics. PET-MAD's energies favour large dipoles more than r²SCAN's do, so it probably exaggerates differences between layers. The slab's free faces can set its gap. The melt's height is fixed by an assumed volume for each oxide, which the added thickness mostly repeats.", "note": "This is one small glass. Its step scatters from glass to glass by 0.6 to 1.2 V, depending on the layer, so only the mean of many is a prediction. A state's shares are of its weight inside VASP's PAW spheres, and another division would give other shares.", "zero_of_the_shifts": "The blank only adds HfO₂ to HfO₂, which should shift nothing, yet its vacuum step lies 0.21 ± 0.05 V from that of the stack with no layer, for an unknown cause. So the zero of these shifts is unsure by about that much, and those from the blank were mostly more negative than the measured ones. This layer's mean shift is negative from the blank and positive from the stack with no layer, so the calculation doesn't show which way it moves a threshold.", "threshold_shift_of_all_cells_V": {"mean": -0.121, "standard_error": 0.069, "cells": 128, "mean_from_the_stack_with_no_layer": 0.092}, "r2SCAN": {"vacuum_step_hafnia_less_silica_eV": -1.278, "slab_gap_eV": 4.309, "highest_filled_state_shares": {"Si": 0.0, "O": 0.92, "Hf": 0.07, "Yb": 0.01, "Zr": 0.01}, "lowest_empty_state_shares": {"Si": 0.0, "O": 0.13, "Hf": 0.86, "Yb": 0.0, "Zr": 0.0}, "threshold_shift_V": -0.3, "largest_force_left_eV_per_angstrom": 0.1, "dopants": {"Yb": {"effective_coordination_number": 5.02, "oxygen_bond_angstrom": 2.207, "share_of_its_oxygens_on_Si": 0.45, "share_of_its_oxygens_on_Hf": 0.82}, "Zr": {"effective_coordination_number": 4.51, "oxygen_bond_angstrom": 2.043, "share_of_its_oxygens_on_Si": 0.8, "share_of_its_oxygens_on_Hf": 0.4}}, "Si_O_Si_bridges": 37, "oxygens_on_one_Si": 22, "O_O_bonds": 0}, "structure_from_the_learned_potentials": {"cell_angstrom": [10.5, 10.5, 28.0], "elements": "Si O O O O Si O Si O O O O O O O O Si O O O O Si Si O Si Si Si Si O O O O O O O O O Si O O O Si Si O O O Si O Si Si Si Si O O Si O O O O O O O Si Si O O Si Si O Si O O O O O O O Hf O O O O O O Hf Hf Hf Hf Hf Hf Hf O O Hf Hf Hf Hf Hf Hf Hf Hf Hf Hf O O O O O Hf O O O Hf O O Hf O O O O O O O O O O O O O Hf O O Hf O O O O O Hf O O O O O O O Yb Yb O Zr O O O O Zr", "tags": "00000110011001011111111110001000100000011011111001110100100101001111111022111212111212111222212111111221221221112122111222122212221122221112211211111111111", "positions_angstrom": [[9.438, 1.567, 7.487], [3.667, 6.087, 7.646], [10.252, 8.343, 5.866], [7.912, 2.169, 7.64], [0.241, 3.894, 8.768], [0.414, 5.043, 15.431], [10.464, 1.161, 15.893], [0.986, 3.529, 7.395], [6.335, 0.138, 7.401], [6.596, 6.895, 11.975], [5.77, 0.773, 18.019], [3.45, 8.221, 9.17], [4.907, 9.695, 5.51], [1.447, 2.023, 10.953], [9.073, 8.654, 8.366], [3.099, 8.943, 12.604], [9.026, 4.09, 13.461], [2.218, 2.823, 14.056], [0.185, 4.715, 11.143], [3.396, 0.102, 14.393], [4.538, 1.876, 12.612], [6.016, 7.667, 10.68], [6.378, 1.609, 16.754], [0.088, 4.332, 13.967], [9.776, 4.718, 9.794], [6.342, 1.71, 7.757], [2.511, 9.424, 8.58], [1.383, 8.343, 6.07], [4.018, 8.842, 17.106], [2.467, 2.821, 7.517], [5.47, 8.047, 7.45], [5.261, 2.635, 6.94], [5.017, 4.264, 13.785], [9.355, 0.16, 6.706], [1.267, 4.969, 6.721], [10.402, 2.577, 6.631], [9.43, 6.233, 9.106], [3.481, 10.419, 5.921], [10.253, 1.352, 8.881], [1.698, 10.243, 9.722], [5.146, 6.59, 9.806], [2.72, 5.62, 6.4], [4.709, 3.485, 12.351], [8.312, 3.891, 10.011], [6.122, 2.178, 9.309], [5.405, 9.103, 11.093], [0.212, 10.102, 15.554], [7.583, 8.795, 6.121], [6.082, 9.27, 6.586], [7.05, 2.909, 10.44], [2.476, 9.286, 14.047], [8.759, 7.623, 9.587], [2.229, 6.995, 5.636], [9.078, 7.644, 11.222], [9.071, 9.065, 6.777], [2.196, 9.582, 5.351], [8.499, 0.359, 13.488], [1.453, 8.596, 7.676], [3.56, 4.339, 5.733], [7.185, 7.904, 9.604], [3.37, 10.364, 7.562], [8.553, 5.409, 12.669], [4.518, 7.212, 8.459], [3.714, 2.834, 6.42], [9.988, 0.43, 11.294], [7.587, 1.627, 11.313], [8.888, 1.222, 12.197], [8.169, 6.971, 12.432], [9.421, 9.186, 15.811], [0.605, 0.877, 10.178], [5.97, 3.735, 11.356], [3.457, 1.497, 5.49], [0.384, 9.853, 20.622], [3.889, 2.079, 20.831], [9.893, 6.247, 15.44], [5.184, 6.337, 15.414], [0.937, 9.809, 14.141], [7.387, 0.607, 22.211], [2.109, 3.922, 18.884], [7.383, 9.852, 20.624], [9.484, 2.717, 12.62], [3.559, 6.35, 17.668], [2.107, 8.693, 18.93], [5.635, 7.014, 22.642], [5.463, 7.314, 17.317], [3.887, 0.605, 22.21], [7.304, 4.656, 18.571], [7.474, 9.821, 18.396], [2.239, 7.672, 17.052], [2.135, 8.444, 21.107], [9.136, 3.197, 21.127], [9.134, 4.571, 22.596], [2.137, 1.757, 22.646], [7.688, 9.513, 14.7], [5.636, 8.444, 21.107], [0.542, 10.171, 18.647], [9.237, 2.204, 17.07], [3.619, 1.973, 15.154], [6.171, 4.44, 15.481], [4.015, 4.521, 18.458], [3.753, 10.404, 18.375], [7.385, 5.863, 22.221], [3.885, 5.864, 22.221], [8.941, 5.852, 18.715], [9.135, 7.012, 22.642], [5.634, 9.818, 22.574], [7.114, 8.538, 16.742], [2.133, 4.571, 22.595], [5.637, 3.195, 21.127], [1.98, 5.423, 15.452], [4.505, 3.895, 16.563], [5.83, 8.71, 18.964], [0.385, 5.863, 22.22], [7.953, 3.759, 14.599], [3.884, 4.603, 20.642], [0.386, 0.607, 22.21], [7.686, 0.657, 16.435], [2.026, 0.813, 18.969], [5.88, 9.672, 13.935], [0.384, 4.605, 20.64], [5.635, 4.572, 22.595], [7.386, 4.605, 20.641], [9.119, 8.712, 18.852], [0.386, 2.082, 20.831], [9.138, 9.816, 22.575], [2.134, 7.013, 22.64], [10.489, 3.951, 16.656], [3.886, 7.327, 20.825], [0.385, 7.326, 20.823], [9.136, 8.442, 21.107], [9.288, 0.756, 18.427], [9.21, 3.348, 18.869], [2.138, 3.196, 21.127], [9.137, 1.756, 22.649], [7.385, 7.326, 20.824], [7.388, 2.081, 20.832], [3.386, 1.201, 16.898], [5.622, 3.402, 19.077], [0.255, 4.843, 18.582], [5.638, 1.756, 22.649], [2.137, 9.818, 22.575], [0.69, 6.599, 17.738], [5.7, 5.917, 18.761], [3.881, 9.852, 20.622], [7.233, 3.026, 17.088], [3.296, 4.296, 12.017], [9.002, 7.207, 17.028], [3.544, 5.981, 14.209], [8.198, 7.874, 13.752], [4.693, 10.258, 12.557], [7.215, 5.706, 16.749], [1.176, 9.526, 16.757], [2.63, 7.926, 14.945], [5.678, 1.984, 15.362], [1.412, 3.464, 12.276]]}, "structure_after_r2SCAN": {"cell_angstrom": [10.5, 10.5, 28.0], "elements": "Si O O O O Si O Si O O O O O O O O Si O O O O Si Si O Si Si Si Si O O O O O O O O O Si O O O Si Si O O O Si O Si Si Si Si O O Si O O O O O O O Si Si O O Si Si O Si O O O O O O O Hf O O O O O O Hf Hf Hf Hf Hf Hf Hf O O Hf Hf Hf Hf Hf Hf Hf Hf Hf Hf O O O O O Hf O O O Hf O O Hf O O O O O O O O O O O O O Hf O O Hf O O O O O Hf O O O O O O O Yb Yb O Zr O O O O Zr", "tags": "00000110011001011111111110001000100000011011111001110100100101001111111022111212111212111222212111111221221221112122111222122212221122221112211211111111111", "positions_angstrom": [[9.438, 1.567, 7.487], [3.667, 6.087, 7.646], [10.252, 8.343, 5.866], [7.912, 2.169, 7.64], [0.241, 3.894, 8.768], [0.834, 5.222, 15.143], [10.723, 1.383, 15.629], [0.986, 3.529, 7.395], [6.335, 0.138, 7.401], [6.615, 7.037, 12.004], [6.09, 1.057, 17.883], [3.45, 8.221, 9.17], [4.907, 9.695, 5.51], [1.552, 2.122, 10.815], [9.073, 8.654, 8.366], [3.528, 8.748, 12.637], [9.222, 4.224, 13.343], [2.361, 2.759, 13.821], [0.252, 4.828, 11.099], [3.679, 0.194, 14.135], [4.771, 2.033, 12.618], [6.055, 7.681, 10.623], [6.681, 1.886, 16.594], [0.298, 4.458, 13.767], [9.817, 4.748, 9.781], [6.342, 1.71, 7.757], [2.511, 9.424, 8.58], [1.383, 8.343, 6.07], [4.413, 9.124, 16.969], [2.467, 2.821, 7.517], [5.47, 8.047, 7.45], [5.261, 2.635, 6.94], [5.193, 4.492, 13.645], [9.355, 0.16, 6.706], [1.267, 4.969, 6.721], [10.402, 2.577, 6.631], [9.43, 6.233, 9.106], [3.481, 10.419, 5.921], [10.253, 1.352, 8.881], [1.73, 10.261, 9.722], [5.095, 6.606, 9.85], [2.72, 5.62, 6.4], [4.877, 3.645, 12.258], [8.394, 3.876, 9.968], [6.15, 2.153, 9.322], [5.563, 9.198, 10.898], [0.508, 10.321, 15.347], [7.583, 8.795, 6.121], [6.082, 9.27, 6.586], [7.138, 2.917, 10.393], [2.76, 9.355, 13.936], [8.782, 7.619, 9.562], [2.229, 6.995, 5.636], [9.077, 7.776, 11.18], [9.071, 9.065, 6.777], [2.196, 9.582, 5.351], [8.733, 0.534, 13.493], [1.453, 8.596, 7.676], [3.56, 4.339, 5.733], [7.196, 7.706, 9.507], [3.37, 10.364, 7.562], [8.604, 5.534, 12.625], [4.518, 7.212, 8.459], [3.714, 2.834, 6.42], [10.098, 0.512, 11.288], [7.651, 1.643, 11.303], [9.01, 1.343, 12.156], [8.222, 7.1, 12.421], [9.739, 9.377, 15.601], [0.676, 0.94, 10.147], [6.122, 3.85, 11.252], [3.457, 1.497, 5.49], [0.79, 10.155, 20.412], [4.294, 2.381, 20.62], [10.384, 6.487, 15.229], [5.526, 6.637, 15.214], [1.246, 9.937, 13.949], [7.793, 0.909, 22.0], [2.511, 4.193, 18.704], [7.788, 10.155, 20.413], [9.576, 2.856, 12.477], [3.928, 6.63, 17.49], [2.477, 9.042, 18.774], [6.04, 7.316, 22.431], [5.823, 7.574, 17.15], [4.292, 0.907, 21.999], [7.688, 4.931, 18.361], [7.857, 10.091, 18.212], [2.608, 8.009, 17.022], [2.541, 8.746, 20.896], [9.541, 3.499, 20.916], [9.539, 4.873, 22.385], [2.542, 2.059, 22.436], [7.927, 9.681, 14.657], [6.041, 8.746, 20.896], [0.896, 10.529, 18.457], [9.564, 2.502, 16.801], [3.904, 2.076, 14.822], [6.446, 4.726, 15.305], [4.41, 4.838, 18.306], [4.127, 10.724, 18.174], [7.79, 6.165, 22.01], [4.29, 6.166, 22.01], [9.352, 6.097, 18.479], [9.54, 7.315, 22.431], [6.039, 10.12, 22.363], [7.475, 8.775, 16.579], [2.539, 4.873, 22.385], [6.042, 3.498, 20.917], [2.402, 5.456, 14.886], [4.972, 4.233, 16.493], [6.25, 8.969, 18.781], [0.79, 6.165, 22.009], [8.272, 3.884, 14.583], [4.289, 4.906, 20.431], [0.792, 0.909, 21.999], [7.959, 0.88, 16.27], [2.409, 1.143, 18.737], [6.184, 9.871, 13.732], [0.79, 4.907, 20.429], [6.04, 4.874, 22.384], [7.791, 4.908, 20.43], [9.507, 9.009, 18.642], [0.791, 2.384, 20.62], [9.544, 10.118, 22.364], [2.54, 7.315, 22.429], [10.924, 4.178, 16.426], [4.291, 7.629, 20.614], [0.79, 7.629, 20.612], [9.541, 8.744, 20.896], [9.655, 1.058, 18.171], [9.609, 3.616, 18.637], [2.543, 3.498, 20.916], [9.542, 2.058, 22.438], [7.79, 7.628, 20.613], [7.793, 2.383, 20.622], [3.732, 1.365, 16.591], [6.022, 3.71, 18.905], [0.653, 5.062, 18.36], [6.044, 2.058, 22.438], [2.542, 10.12, 22.364], [1.115, 6.806, 17.531], [6.098, 6.209, 18.586], [4.286, 10.154, 20.411], [7.581, 3.252, 16.955], [3.468, 4.349, 11.806], [9.396, 7.412, 16.785], [3.929, 6.451, 13.887], [8.324, 7.982, 13.746], [4.97, 10.368, 12.394], [7.575, 5.962, 16.549], [1.468, 9.803, 16.593], [2.874, 8.113, 14.973], [5.945, 2.253, 15.218], [1.595, 3.581, 12.144]]}, "run_times": ["melt and quench of 2 cells with the learned potential PET-MAD, 64 runs (155 atoms): 2,494 to 3,785 s each on 4 vCPUs (AMD EPYC, Intel Xeon).", "r²SCAN relaxation in VASP, 128 runs (155 atoms): 905 to 5,719 s each on 16 vCPUs (AMD EPYC, Intel Xeon).", "HSE06 single point in VASP, 4 runs (155 atoms): 1,157 to 1,692 s each on 16 vCPUs (AMD EPYC, Intel Xeon)."]}